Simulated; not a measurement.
{"material": "amorphous SiO₂/largely crystalline HfO₂ with an oxide layer of 50% Bi and 50% Sc, at 3.6×10¹⁴ cations/cm²", "family": "thinner and thicker dipole layers between amorphous silica and largely crystalline hafnia", "design": {"dopant": "Sc", "codopant": "Bi", "share": 50, "cations": 4}, "added_cations_1e14_per_cm2": {"Bi": 1.81, "Sc": 1.81}, "method": "Learned potentials made this structure. NEP89 quenched the two films, and PET-MAD relaxed them, and then, with every mass set to 25 u, melted the middle of the stack at 5000 K, held it at 3200 K for 4.5 ps, cooled it to 1400 K in 9 ps and then to 100 K, and relaxed it. r²SCAN at 500 eV (PAW, Γ point, dipole correction) then relaxed it for up to 12 steps, towards 0.12 eV/Å. Atoms tagged 0 stayed where the potentials put them, and those tagged 2 moved as one body. The undoped stacks' and crystalline oxides' values were calculated beforehand in the DFT code, with the same PAW files. A threshold shift is the vacuum step of a blank, which is the same stack with a layer of HfO₂, less this stack's. The blank's layer has as many cations as this one. What HSE06 adds to the blank is taken from a blank with eight. No cell was tested for whether bonds still join the silica to the hafnia.", "check_against_measurements": "At this dose the method failed its check. With La, Al and Y, mean shifts from the blank were 0.165 V off, where predicting no shift gives 0.166, though the three came out in the measured order. From the stack with no layer, which wasn't the check's zero, they were 0.05 V off. The measured values were interpolated or scaled from other doses, and the other elements and quantities are unchecked at this one. No measured shift was compared for Bi. Measured with Sc alone, in other stacks: −0.05 V for a whole film of its oxide, with fixed charge taken out (Adachi et al., ECS Transactions 11(4), 157, 2007).", "limits": "There is no silicon channel, gate metal or fixed charge, and the layer was put at the interface by hand. The potentials have no explicit long-range electrostatics. PET-MAD's energies favour large dipoles more than r²SCAN's do, so it probably exaggerates differences between layers. The slab's free faces can set its gap. The melt's height is fixed by an assumed volume for each oxide, which the added thickness mostly repeats.", "note": "This is one small glass. Its step scatters from glass to glass by 0.6 to 1.2 V, depending on the layer, so only the mean of many is a prediction. A state's shares are as the DFT code divides it among the atoms, and another division would give other shares.", "zero_of_the_shifts": "The blank only adds HfO₂ to HfO₂, which should shift nothing, yet its vacuum step lies 0.21 ± 0.05 V from that of the stack with no layer, for an unknown cause. So the zero of these shifts is unsure by about that much, and those from the blank were mostly more negative than the measured ones.", "threshold_shift_of_all_cells_V": {"mean": -0.332, "standard_error": 0.062, "cells": 126, "mean_from_the_stack_with_no_layer": -0.119}, "r2SCAN": {"vacuum_step_hafnia_less_silica_eV": -1.061, "slab_gap_eV": 3.972, "highest_filled_state_shares": {"Si": 0.0, "O": 0.95, "Hf": 0.05, "Sc": 0.0, "Bi": 0.0}, "lowest_empty_state_shares": {"Si": 0.03, "O": 0.42, "Hf": 0.03, "Sc": 0.01, "Bi": 0.51}, "threshold_shift_V": -0.595, "largest_force_left_eV_per_angstrom": 0.114, "dopants": {"Bi": {"effective_coordination_number": 3.07, "oxygen_bond_angstrom": 2.154, "share_of_its_oxygens_on_Si": 0.33, "share_of_its_oxygens_on_Hf": 0.5}, "Sc": {"effective_coordination_number": 4.87, "oxygen_bond_angstrom": 2.07, "share_of_its_oxygens_on_Si": 0.5, "share_of_its_oxygens_on_Hf": 0.5}}, "Si_O_Si_bridges": 42, "oxygens_on_one_Si": 12, "O_O_bonds": 0}, "structure_from_the_learned_potentials": {"cell_angstrom": [10.5, 10.5, 28.0], "elements": "Si O O Si O O Si O O O O O O O O O O O Si Si O Si O O O O Si Si O O Si O O Si Si O Si O Si Si O O O O Si Si O O O O O O O Si Si O O O Si Si Si O O Si O O O Si O O O Si O O O O Hf O O O O Hf O O O O Hf O O O O O O Hf O Hf O O Hf O O O O Hf Hf Hf Hf Hf O Hf Hf Hf Hf O Hf Hf Hf O Hf O O O O Hf O Hf O O O O O O O O O O Hf O O Hf O Hf O O O Sc O O O Bi Bi O Sc O", "tags": "0010011010001101100100001001101110110010011110000110110111001001011101011112112111121122221212222122122211212111212211221112211122121222112221121111111111", "positions_angstrom": [[9.808, 4.388, 6.175], [6.827, 3.411, 7.969], [9.814, 7.043, 12.185], [0.954, 9.727, 6.622], [6.502, 7.398, 5.626], [4.937, 6.661, 10.032], [2.978, 4.478, 9.306], [2.878, 5.903, 8.531], [8.592, 7.539, 9.951], [0.759, 0.532, 5.637], [5.803, 4.938, 6.178], [9.678, 7.114, 7.63], [5.025, 5.765, 12.655], [4.811, 9.75, 11.354], [9.866, 4.404, 7.79], [3.073, 8.352, 9.383], [7.904, 2.329, 11.719], [4.779, 7.23, 7.463], [6.358, 0.833, 6.61], [7.521, 1.14, 10.631], [8.28, 4.0, 5.781], [10.03, 7.358, 6.067], [0.396, 3.266, 5.682], [7.738, 0.859, 7.509], [5.989, 4.33, 10.514], [0.888, 8.255, 5.941], [6.811, 3.658, 6.372], [10.06, 7.212, 10.582], [2.278, 9.982, 11.284], [4.859, 0.7, 7.326], [0.018, 4.357, 9.265], [2.47, 7.298, 11.815], [7.406, 7.377, 16.449], [3.263, 0.778, 7.761], [5.824, 3.288, 9.264], [3.371, 4.762, 10.896], [3.914, 7.117, 8.807], [10.159, 9.804, 7.644], [3.341, 2.146, 13.37], [6.037, 6.415, 6.822], [4.265, 3.652, 8.788], [9.909, 2.98, 13.069], [6.245, 1.788, 9.834], [1.54, 3.769, 9.212], [4.916, 5.43, 11.104], [0.844, 1.93, 6.487], [7.196, 6.24, 7.98], [6.655, 10.052, 5.629], [10.175, 5.834, 5.5], [3.841, 1.618, 11.893], [0.123, 5.821, 9.969], [2.39, 1.992, 7.05], [0.586, 8.378, 10.268], [3.635, 0.317, 10.945], [7.415, 8.677, 6.024], [7.326, 10.48, 11.738], [9.688, 3.487, 10.34], [3.412, 0.834, 9.389], [9.21, 0.554, 8.156], [8.287, 7.394, 8.398], [9.046, 3.507, 11.84], [6.299, 2.237, 5.766], [8.869, 8.301, 5.379], [2.149, 8.454, 10.76], [10.222, 1.77, 7.687], [7.225, 7.442, 12.423], [4.593, 2.716, 14.245], [7.619, 5.965, 15.642], [7.6, 8.695, 7.666], [8.804, 0.663, 9.729], [2.43, 9.941, 7.29], [8.409, 6.414, 12.761], [6.485, 2.448, 17.832], [5.246, 8.153, 14.499], [6.261, 5.972, 18.892], [6.258, 9.06, 22.61], [5.79, 2.679, 15.847], [2.624, 8.009, 18.477], [2.76, 9.063, 22.611], [9.405, 2.43, 17.854], [9.708, 7.898, 18.218], [6.126, 9.061, 12.684], [9.726, 5.354, 18.98], [4.504, 6.658, 20.607], [7.455, 2.334, 14.977], [0.939, 3.557, 15.761], [4.503, 2.66, 22.183], [9.756, 6.622, 22.568], [1.006, 9.382, 20.798], [2.756, 3.808, 22.621], [7.987, 10.24, 16.859], [6.254, 1.367, 22.554], [3.989, 2.931, 17.219], [2.757, 10.497, 21.078], [0.998, 1.412, 20.598], [6.258, 10.498, 21.081], [4.502, 1.407, 20.598], [9.784, 0.514, 14.342], [9.758, 0.002, 21.084], [9.758, 9.065, 22.616], [6.907, 10.061, 14.231], [4.507, 9.38, 20.792], [8.007, 1.411, 20.602], [4.508, 7.914, 22.188], [0.893, 1.325, 18.437], [7.963, 1.128, 18.42], [1.004, 2.66, 22.188], [2.641, 4.445, 17.079], [6.251, 3.809, 22.611], [6.206, 9.363, 16.132], [8.16, 6.592, 18.428], [10.181, 4.124, 17.239], [8.009, 7.914, 22.189], [1.0, 5.783, 17.019], [6.254, 5.248, 21.087], [2.755, 5.249, 21.094], [0.984, 7.012, 18.575], [0.721, 0.553, 16.616], [1.007, 7.916, 22.193], [9.754, 1.369, 22.559], [1.341, 3.276, 18.248], [2.784, 0.578, 18.839], [2.443, 1.065, 14.155], [9.756, 5.252, 21.095], [8.01, 6.66, 20.606], [4.369, 6.929, 18.427], [9.773, 0.2, 19.03], [6.211, 0.162, 19.013], [8.007, 4.134, 20.801], [8.01, 9.383, 20.796], [2.825, 5.403, 18.914], [2.757, 6.621, 22.564], [6.281, 5.108, 15.269], [2.752, 1.367, 22.549], [1.006, 4.135, 20.806], [6.26, 6.618, 22.559], [4.652, 6.242, 14.607], [5.208, 8.465, 17.533], [4.502, 4.131, 20.796], [8.004, 2.662, 22.188], [9.754, 3.811, 22.62], [4.632, 1.286, 18.338], [5.23, 0.645, 16.409], [1.002, 6.663, 20.61], [2.756, 5.814, 14.415], [0.772, 2.066, 14.405], [8.324, 4.941, 12.089], [8.43, 5.166, 16.806], [2.208, 3.304, 13.14], [1.724, 5.377, 12.698], [9.905, 9.624, 15.95], [4.099, 5.888, 16.652], [8.088, 1.15, 13.606], [8.576, 6.229, 14.362]]}, "structure_after_r2SCAN": {"cell_angstrom": [10.5, 10.5, 28.0], "elements": "Si O O Si O O Si O O O O O O O O O O O Si Si O Si O O O O Si Si O O Si O O Si Si O Si O Si Si O O O O Si Si O O O O O O O Si Si O O O Si Si Si O O Si O O O Si O O O Si O O O O Hf O O O O Hf O O O O Hf O O O O O O Hf O Hf O O Hf O O O O Hf Hf Hf Hf Hf O Hf Hf Hf Hf O Hf Hf Hf O Hf O O O O Hf O Hf O O O O O O O O O O Hf O O Hf O Hf O O O Sc O O O Bi Bi O Sc O", "tags": "0010011010001101100100001001101110110010011110000110110111001001011101011112112111121122221212222122122211212111212211221112211122121222112221121111111111", "positions_angstrom": [[9.808, 4.388, 6.175], [6.827, 3.411, 7.969], [9.856, 7.108, 12.126], [0.954, 9.727, 6.622], [6.502, 7.398, 5.626], [4.969, 6.665, 9.989], [2.984, 4.485, 9.316], [2.878, 5.903, 8.531], [8.624, 7.554, 9.938], [0.759, 0.532, 5.637], [5.803, 4.938, 6.178], [9.678, 7.114, 7.63], [5.04, 5.903, 12.582], [4.848, 9.775, 11.221], [9.866, 4.404, 7.79], [3.093, 8.343, 9.427], [7.886, 2.433, 11.622], [4.779, 7.23, 7.463], [6.358, 0.833, 6.61], [7.528, 1.212, 10.563], [8.28, 4.0, 5.781], [10.03, 7.358, 6.067], [0.396, 3.266, 5.682], [7.738, 0.859, 7.509], [5.986, 4.334, 10.51], [0.888, 8.255, 5.941], [6.811, 3.658, 6.372], [10.115, 7.246, 10.527], [2.322, 9.968, 11.341], [4.859, 0.7, 7.326], [0.053, 4.384, 9.24], [2.411, 7.284, 11.884], [7.396, 7.712, 16.148], [3.263, 0.778, 7.761], [5.816, 3.306, 9.256], [3.379, 4.795, 10.883], [3.914, 7.117, 8.807], [10.159, 9.804, 7.644], [3.375, 2.278, 13.241], [6.037, 6.415, 6.822], [4.265, 3.652, 8.788], [9.898, 3.158, 12.979], [6.219, 1.796, 9.792], [1.556, 3.767, 9.186], [4.908, 5.449, 11.066], [0.844, 1.93, 6.487], [7.196, 6.24, 7.98], [6.655, 10.052, 5.629], [10.175, 5.834, 5.5], [3.882, 1.627, 11.828], [0.18, 5.846, 9.944], [2.39, 1.992, 7.05], [0.632, 8.418, 10.227], [3.639, 0.32, 10.908], [7.415, 8.677, 6.024], [7.351, 10.559, 11.655], [9.681, 3.528, 10.274], [3.365, 0.843, 9.376], [9.21, 0.554, 8.156], [8.287, 7.394, 8.398], [9.018, 3.618, 11.748], [6.299, 2.237, 5.766], [8.869, 8.301, 5.379], [2.169, 8.444, 10.804], [10.222, 1.77, 7.687], [7.242, 7.542, 12.385], [4.626, 2.998, 13.972], [7.608, 6.252, 15.466], [7.6, 8.695, 7.666], [8.831, 0.71, 9.717], [2.43, 9.941, 7.29], [8.43, 6.504, 12.645], [6.491, 2.93, 17.528], [5.142, 8.471, 14.314], [6.264, 6.391, 18.64], [6.259, 9.574, 22.306], [5.837, 3.133, 15.555], [2.612, 8.491, 18.089], [2.76, 9.577, 22.308], [9.435, 2.928, 17.639], [9.717, 8.33, 17.911], [6.157, 9.177, 12.58], [9.777, 5.838, 18.684], [4.505, 7.172, 20.304], [7.494, 2.592, 14.776], [0.853, 3.975, 15.363], [4.503, 3.174, 21.88], [9.757, 7.136, 22.265], [1.007, 9.896, 20.495], [2.757, 4.322, 22.318], [7.991, 10.649, 16.635], [6.254, 1.881, 22.251], [4.011, 3.422, 16.865], [2.757, 11.011, 20.775], [0.999, 1.926, 20.295], [6.259, 11.012, 20.778], [4.503, 1.921, 20.294], [9.824, 0.642, 14.102], [9.758, 0.516, 20.781], [9.759, 9.579, 22.313], [6.965, 10.232, 14.08], [4.508, 9.894, 20.489], [8.007, 1.925, 20.299], [4.509, 8.428, 21.885], [0.898, 1.843, 18.155], [7.973, 1.625, 18.139], [1.004, 3.174, 21.885], [2.665, 4.934, 16.654], [6.252, 4.322, 22.308], [6.185, 9.813, 15.954], [8.155, 7.026, 18.166], [10.205, 4.584, 16.913], [8.01, 8.428, 21.886], [0.994, 6.245, 16.643], [6.255, 5.762, 20.784], [2.756, 5.763, 20.79], [1.025, 7.427, 18.259], [0.658, 1.073, 16.317], [1.008, 8.43, 21.89], [9.755, 1.883, 22.256], [1.384, 3.765, 17.851], [2.778, 1.084, 18.537], [2.534, 1.258, 14.148], [9.757, 5.766, 20.791], [8.01, 7.174, 20.303], [4.367, 7.398, 18.198], [9.785, 0.672, 18.715], [6.214, 0.687, 18.721], [8.008, 4.648, 20.498], [8.011, 9.897, 20.493], [2.763, 5.921, 18.603], [2.757, 7.135, 22.261], [6.271, 5.389, 15.075], [2.753, 1.88, 22.246], [1.006, 4.649, 20.503], [6.26, 7.132, 22.256], [4.668, 6.541, 14.454], [5.326, 8.908, 17.423], [4.502, 4.645, 20.493], [8.005, 3.176, 21.885], [9.754, 4.325, 22.317], [4.626, 1.8, 18.038], [5.22, 1.068, 16.163], [1.003, 7.177, 20.307], [2.87, 5.668, 14.503], [0.783, 2.179, 14.318], [8.287, 5.057, 11.937], [8.348, 5.483, 16.672], [2.159, 3.329, 12.892], [1.584, 5.36, 12.888], [9.923, 9.943, 15.874], [4.193, 6.37, 16.454], [8.114, 1.311, 13.471], [8.644, 6.298, 14.234]]}, "run_times": ["melt and quench of 2 cells with the learned potential PET-MAD, 64 runs (154 atoms): 2,175 to 4,203 s each on 4 vCPUs (AMD EPYC, Intel Xeon).", "r²SCAN relaxation, 128 runs (154 atoms): 75 to 1,168 s each on 16 vCPUs (AMD EPYC, Intel Xeon).", "HSE06 single point, 4 runs (154 atoms): 345 to 671 s each on 16 vCPUs (AMD EPYC, Intel Xeon)."]}